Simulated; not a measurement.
{"formula": "AcPt3Zn2", "space_group": "P6/mmm", "property": "relaxed structure and formation energy", "method": {"name": "r²SCAN", "program": "our DFT code", "known_error": "On alloys and other crystals with few anions or none in our tests, it missed measured formation enthalpies by 0.05 eV per atom and volumes by 1.5% on average."}, "notes": ["A learned potential took the relaxation's first steps, and DFT finished it. No distortion of lower symmetry was looked for, except any that an order of spins or orbitals brings, so the crystal may be unstable against one.", "The values with spin–orbit coupling rest on a further run, with no atom moved. All the others leave it out. In our tests on six compounds, our DFT code and VASP differed by 0.01 eV per atom on average in the coupling's effect on the formation energy.", "The hull is built from a list of measured and predicted phases of these elements, in the same method. Most of those were relaxed by a learned potential and then loosely by DFT, which in a few left the potential's cell as it was.", "In our tests the cohesive energies of 22 transition metals missed by 0.4 eV per atom on average, and a compound carries its elements' errors in proportion.", "The states at the Fermi level are averaged over about 0.1 eV.", "The formation energy is relative to fcc Ac, fcc Pt and hcp Zn.", "Our list of phases has no other structure of this formula, so none was compared.", "Actinium has no stable isotope, so this crystal is radioactive."], "values": {"formation_energy_eV_per_atom": -0.937, "energy_above_hull_meV_per_atom": 0, "cohesive_energy_eV_per_atom": 4.85, "band_gap_eV": 0.0, "states_at_fermi_level_per_eV_per_atom": 0.32, "unenhanced_sommerfeld_coefficient_mJ_per_K2_per_mol_of_atoms": 0.76, "density_g_per_cm3": 14.13, "volume_Å3_per_atom": 18.48, "magnetic_order": "none", "formation_energy_with_spin_orbit_eV_per_atom": -0.911, "band_gap_with_spin_orbit_eV": 0.0, "states_at_fermi_level_with_spin_orbit_per_eV_per_atom": 0.33, "dimensions_of_bonding": 3, "is_polar": false, "nearest_neighbours_Å": {"Pt–Zn": 2.58, "Ac–Zn": 3.26}, "neighbours": {"Ac": "6 Zn at 3.26 Å, 12 Pt at 3.46 Å and 2 Ac at 4.01 Å", "Pt": "4 Zn at 2.58 Å, 4 Pt at 2.83 Å and 4 Ac at 3.46 Å [icosahedron]", "Zn": "6 Pt at 2.58 Å, 3 Ac at 3.26 Å and 3 Zn at 3.26 Å"}, "lowest_mixture_of_other_formulas": [{"formula": "AcPt2Zn2", "space_group": "I4/mmm", "share_of_atoms": 0.469, "formation_energy_eV_per_atom": -0.892, "structure_is_from": "OQMD"}, {"formula": "PtZn", "space_group": "P4/mmm", "share_of_atoms": 0.292, "formation_energy_eV_per_atom": -0.632, "structure_is_from": "the Materials Project"}, {"formula": "Ac7Pt16", "space_group": "I-42m", "share_of_atoms": 0.24, "formation_energy_eV_per_atom": -1.102, "structure_is_by_analogy": true}], "energy_above_that_mixture_meV_per_atom": -70}, "structure": {"cell": {"a": 5.653, "c": 4.006}, "sites": [["Ac", "1a", 0, 0, 0], ["Pt", "3g", 0.5, 0, 0.5], ["Zn", "2c", "1/3", "2/3", 0]], "relaxed_in": "r²SCAN", "before_relaxation": {"source": "a calculated one from the Alexandria database", "space_group": "P6/mmm", "cell": {"a": 5.693, "c": 4.052}, "sites": [["Ac", "1a", 0, 0, 0], ["Pt", "3g", 0.5, 0, 0.5], ["Zn", "2c", "1/3", "2/3", 0]]}}, "notes_on_the_results": {"notes": ["The relaxed crystal is itself among the listed phases, one from Alexandria.", "No lower state came from starting with parallel spins."]}, "run_times": {"relaxation_and_ground_state": ["The learned potential PET-MAD, first guess at the structure, which DFT may not use (6 atoms): 9 s on 4 vCPUs (AMD EPYC).", "Our DFT code, r²SCAN single point, 5 runs (6 atoms): from 11 s (441 k-points, light settings) to 48 s (441 k-points, spin-polarised, light settings) on 4 vCPUs (Intel Xeon), summing to 2.4 min.", "Our DFT code, r²SCAN relaxation (6 atoms, 490 k-points, 6 steps): 92 s on 4 vCPUs (Intel Xeon).", "Our DFT code, r²SCAN relaxation (6 atoms, 972 k-points, 5 steps): 34 s on 16 vCPUs (Intel Xeon).", "Our DFT code, r²SCAN single point with band energies (6 atoms, 490 k-points, bands at 171 k-points): 54 s on 4 vCPUs (Intel Xeon).", "Our DFT code, r²SCAN single point with density of states (6 atoms, 175 k-points, 1,400-point k-mesh for the density of states): 23 s on 4 vCPUs (Intel Xeon).", "Our DFT code, r²SCAN+SOC single point with density of states (6 atoms, 175 k-points, 1,400-point k-mesh for the density of states): 49 s on 16 vCPUs (Intel Xeon).", "Together these used 44 vCPU-minutes."]}}